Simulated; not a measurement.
{"formula": "CuCo2S4", "space_group": "Fd-3m", "property": "orbital make-up of the electronic states", "method": {"name": "r²SCAN, with Löwdin's projections of the states", "program": "our DFT code", "known_error": "In our tests on 61 crystals, our DFT code and VASP agreed within 0.05 eV on a centre and 1 point on a share nine times in ten, but another choice of orbitals often changes a share by 10 to 60% of itself, and typically moves a centre by 0.1 eV, or by 0.3 for an early metal's d and 0.7 for a metal's p."}, "notes": ["Our DFT code projects the states on free atoms' orbitals, made orthogonal by Löwdin's method, and our own script averages over energy, so counts and shares are approximate.", "A shell's centre is the mean energy of the middle 80% of its filled states, over all its element's atoms, and its marks are the means around their 10% and 90% points. Its count includes its share of the bonds, so a formally empty shell has one too.", "Energies are from the Fermi level, and states are counted down to −12 eV, or −17 for S 3p. A shell may have gaps between its marks, so its centre is a mean and needn't be a level. Weight in a distant band can pull a mark far out, and the centre too.", "Densities of states are of both spins, and are converged to about 5%, except beside narrow peaks and in dips. Those at the Fermi level are averaged over about 0.1 eV, so beside a steep edge they take in its tail.", "The rest of the states lies in shells that aren't named, such as most elements' outer s, or in no orbital, as between the atoms. Most metals' empty p shells aren't projected on, so their neighbours' counts and shares take in part of that weight."], "structure": {"origin_choice": 2, "cell": {"a": 9.427}, "sites": [["Cu", "8a", 0.125, 0.125, 0.125], ["Co", "16d", 0.5, 0.5, 0.5], ["S", "32e", 0.2621, 0.2621, 0.2621]], "relaxed_in": "r²SCAN", "starting_structure": "a measured one from the Crystallography Open Database"}, "values": {"filled_shells": {"Cu 3d": {"electrons_per_atom": 9.6, "centre_eV": -2.76, "lower_mark_eV": -4.5, "upper_mark_eV": -1.4}, "Co 3d": {"electrons_per_atom": 7.6, "centre_eV": -1.89, "lower_mark_eV": -4.5, "upper_mark_eV": -0.7}, "S 3p": {"electrons_per_atom": 4.6, "centre_eV": -4.03, "lower_mark_eV": -6.3, "upper_mark_eV": -1.1}}, "states_at_the_fermi_level_per_eV_per_atom": 0.58, "mean_states_per_eV_per_atom_in_ranges_from_the_fermi_level": {"−1.5 to 0 eV": 1.11, "−0.3 to 0 eV": 0.53, "0 to 0.3 eV": 0.42, "0 to 1.5 eV": 0.24}, "shares_at_the_fermi_level_percent": {"S 3p": 52, "Co 3d": 34, "Cu 3d": 11, "the rest": 3}, "states_at_the_fermi_level_per_eV_per_atom_of_its_element": {"Cu 3d": 0.46, "Co 3d": 0.69, "S 3p": 0.52}}, "ground_state": {"method": "r²SCAN", "program": "our DFT code", "energy_above_hull_meV_per_atom": 0, "magnetic_order": "none"}, "notes_on_the_results": {"notes": ["Within 1.5 eV of the Fermi level the density of states, per eV and atom and averaged over about 0.1 eV, is highest (2.42) at −1.15 eV. It stays above half of that from −1.38 to −0.93 eV. Unaveraged, it is under 0.002, as in a gap or a very light band, from about +0.38 to +0.98 eV."]}, "run_times": {"this_property": ["Our DFT code, r²SCAN single point with density of states (14 atoms, 7×7×7 k-mesh, 12×12×12 k-mesh for the density of states): 11 s on 16 vCPUs (AMD EPYC)."]}}